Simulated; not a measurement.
{"formula": "SrTe", "space_group": "Fm-3m", "property": "point defect", "of": {"defect": "interstitial Li"}, "method": {"name": "r²SCAN+rVV10 supercell at one k-point, searched from several starting structures in PBEsol, corrected for its size, and set against HSE06's band edges", "program": "VASP 6.6.1, with our DFT code for the band edges and the permittivity, and pydefect 0.10.1 for the correction", "known_error": "This sort of defect wasn't checked systematically, but donors' levels deeper than 0.1 eV were 0.4 eV from measured ones on average, and anion vacancies' 0.6 eV; formation energies were 0.5 eV off for Schottky and Frenkel pairs, nearly all in halides, and a like calculation of neutral oxygen vacancies was 0.8 eV off."}, "notes": ["Charges from +1 to −1 were calculated, in a supercell of 54 atoms whose images lie 14.1 Å apart. There, at one mean-value k-point, away from Γ, VASP relaxed four defect structures with PBEsol, and then, with r²SCAN+rVV10, the best at each charge that the defect held. A relaxation stops, often at its first step in the second functional, once it is predicted to gain under 4 meV more in the first or 8 meV in the second, and that gain is counted. One that runs out of steps may have up to 50 meV left. The size correction (after Kumagai and Oba) uses a static permittivity of 10.2.", "The remaining notes are on the crystal's structure and ground state.", "The gap in r²SCAN+rVV10 is typically 20 to 30% too narrow, by our tests.", "With spin–orbit coupling a gap in r²SCAN+rVV10 is usually too narrow, so it needn't be nearer the real one than the gap without."], "caution": "Some of these results are doubtful; see the notes after them.", "structure": {"cell": {"a": 6.666}, "sites": [["Sr", "4a", 0, 0, 0], ["Te", "4b", 0.5, 0.5, 0.5]], "relaxed_in": "r²SCAN+rVV10", "starting_structure": "a calculated one from the Materials Project"}, "values": {"host_band_gap_eV": 2.45, "stable_charges": [1, 0], "transition_levels": [{"charges": "+1/0", "above_valence_band_eV": 2.4, "below_conduction_band_eV": 0.05, "kind": "shallow donor"}], "formation_energy_with_fermi_level_at_valence_band_top_eV": {"+1": -1.59, "0": 0.81}, "formation_energy_with_fermi_level_in_mid_gap_eV": -0.36, "growth_for_these_energies": {"favours_the_defect": "most", "chemical_potentials_from_elements_at_0_K_eV": {"Li": 0.0}, "in_equilibrium_with": ["elemental Li"]}}, "ground_state": {"method": "r²SCAN+rVV10", "program": "our DFT code", "energy_above_hull_meV_per_atom": 0, "magnetic_order": "none"}, "notes_on_the_results": {"notes": ["Aligned by the mean electrostatic potential, HSE06's valence-band top lies 0.26 eV below r²SCAN+rVV10's, and its conduction-band bottom 0.13 eV above r²SCAN+rVV10's, whose gap is 2.05 eV with the supercell's settings. These values leave out spin–orbit coupling, which narrows the ground state's gap by 0.27 eV. Unless it is said below, a deep level stays put while those edges move, so its depth changes by that edge's shift.", "The level (+1/0) is shallow: no deeper state of its electron was found by a search that began in PBEsol, and a hydrogen-like model with a calculated band mass of 0.35 free-electron masses binds it by roughly 0.046 eV.", "At a charge of +1, it has 4 Te at 2.77 Å and 4 Sr at 3.12 Å.", "With the Fermi level less than 1.59 eV above the valence-band top its energy is below zero, so it would form until it had pushed the Fermi level back.", "Only the nearest neighbours are listed, so longer bonds may be left out. HSE06 often makes so wide a gap too narrow, by a few tenths of an eV or, in the widest, by over 2 eV, so levels may lie further from one edge or both than is given, and one just inside the true gap may be missed. The edges' error also passes into the formation energies of charged states, and of those with a shallow or localised carrier."]}, "run_times": {"this_property": ["Our DFT code, r²SCAN single point, 2 runs (2 atoms): 5 s (8×8×8 k-mesh) and 6 s (5×5×5 k-mesh) on 4 vCPUs (AMD EPYC).", "Our DFT code, r²SCAN single point with band energies, 4 runs (2 atoms): from 4 s (5×5×5 k-mesh, bands at 6 k-points) to 6 s (5×5×5 k-mesh, bands at 12 k-points) on 4 vCPUs (AMD EPYC), summing to 21 s.", "Our DFT code, HSE06 single point with band energies (2 atoms, 5×5×5 k-mesh, bands at 1 k-point): 5 s on 16 vCPUs (AMD EPYC).", "Our DFT code, r²SCAN DFPT Γ-point phonons, permittivity and Born charges with their ground state (2 atoms, 6×6×6 k-mesh, further k-points of its own for the field's response): 11 s on 4 vCPUs (AMD EPYC).", "pydefect, finite-size charge corrections, 4 runs: 3 s each on 4 vCPUs (AMD EPYC), summing to 12 s.", "Its runs, timed or not, include those on the perfect crystal, and any on an element, but not those behind its hull of competing phases."]}}